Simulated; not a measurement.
{"formula": "MoRhP", "space_group": "Pnma", "property": "relaxed structure and formation energy", "method": {"name": "r²SCAN", "program": "dft", "known_error": "On compounds other than oxides and halides in our tests, it missed measured formation enthalpies by 0.06 eV per atom and volumes by 1.6% on average. Its competing phases and elements may have used any of our builds. Put on one zero, their energies agreed within 0.13 meV per atom in nine of ten, but about one magnetic run in fifty ended in another state."}, "notes": ["A learned potential took the relaxation's first steps, and DFT finished it. No distortion of lower symmetry was looked for, except any that an order of spins or orbitals brings, so the crystal may be unstable against one.", "The hull is built from a list of measured and predicted phases of these elements, in the same method. Most of those were relaxed by a learned potential and then loosely by DFT, which in a few left the potential's cell as it was.", "In our tests the cohesive energies of 22 transition metals missed by 0.4 eV per atom on average, and a compound carries its elements' errors in proportion.", "The states at the Fermi level are averaged over about 0.1 eV.", "The formation energy is relative to bcc Mo, fcc Rh and black P (measured enthalpies usually start from red P or else from white P, which lies higher).", "Our list of phases has no other structure of this formula, so none was compared."], "values": {"formation_energy_eV_per_atom": -0.643, "energy_above_hull_meV_per_atom": 16, "cohesive_energy_eV_per_atom": 5.46, "band_gap_eV": 0.0, "states_at_fermi_level_per_eV_per_atom": 0.34, "unenhanced_sommerfeld_coefficient_mJ_per_K2_per_mol_of_atoms": 0.79, "density_g_per_cm3": 9.39, "volume_Å3_per_atom": 13.55, "magnetic_order": "none", "dimensions_of_bonding": 3, "is_polar": false, "nearest_neighbours_Å": {"Rh–P": 2.28, "Mo–P": 2.33}, "neighbours": {"Mo": "5 P (1 at 2.33, 2 at 2.60 and 2 at 2.81 Å), 6 Rh (2 at 2.84, 3 at 2.87 and 1 at 2.92 Å) and 4 Mo (2 at 3.04 and 2 at 3.21 Å)", "Rh": "4 P (1 at 2.28, 1 at 2.33 and 2 at 2.45 Å), 2 Rh at 2.74 Å and 6 Mo (2 at 2.84, 3 at 2.87 and 1 at 2.92 Å) [RhP₄ tetrahedron, angles 100 to 115°]", "P": "4 Rh (1 at 2.28, 1 at 2.33 and 2 at 2.45 Å) and 5 Mo (1 at 2.33, 2 at 2.60 and 2 at 2.81 Å)"}, "lowest_mixture_of_other_formulas": [{"formula": "Rh2P", "space_group": "Fm-3m", "share_of_atoms": 0.5, "formation_energy_eV_per_atom": -0.844, "structure_is_from": "the Materials Project"}, {"formula": "Mo3P", "space_group": "I-42m", "share_of_atoms": 0.333, "formation_energy_eV_per_atom": -0.357, "structure_is_from": "the Materials Project"}, {"formula": "MoP", "space_group": "P-6m2", "share_of_atoms": 0.167, "formation_energy_eV_per_atom": -0.709, "structure_is_from": "the Materials Project"}], "energy_above_that_mixture_meV_per_atom": 16}, "structure": {"cell": {"a": 5.947, "b": 3.919, "c": 6.978}, "sites": [["Mo", "4c", 0.0332, 0.25, 0.1638], ["Rh", "4c", 0.1374, 0.25, 0.5725], ["P", "4c", 0.2488, 0.25, 0.8852]], "relaxed_in": "r²SCAN", "before_relaxation": {"source": "a calculated one from the Materials Project", "space_group": "Pnma", "cell": {"a": 5.948, "b": 3.923, "c": 6.98}, "sites": [["Mo", "4c", 0.0331, 0.25, 0.1636], ["Rh", "4c", 0.1367, 0.25, 0.573], ["P", "4c", 0.2482, 0.25, 0.8854]]}}, "notes_on_the_results": {"notes": ["Through its 5 P, Mo shares edges with 6 Mo and 6 Rh, and corners with 8 Mo (Mo–P–Mo 135 to 139°) and 8 Rh. Through its 4 P, Rh shares edges with 6 Mo and 2 Rh, and corners with 8 Mo and 8 Rh (Rh–P–Rh 106 to 126°).", "The relaxed crystal is itself among the listed phases, one from the Materials Project, and the Materials Project or the COD lists a sample in its space group.", "No lower state came from starting with parallel spins."]}, "run_times": {"relaxation_and_ground_state": ["r²SCAN single point, 5 runs (12 atoms): from 9 s (200 k-points, light settings) to 22 s (540 k-points) on 4 vCPUs (AMD EPYC), summing to 76 s.", "r²SCAN relaxation (12 atoms, 224 k-points, 6 steps): 9 s on 16 vCPUs (AMD EPYC).", "r²SCAN single point with band energies (12 atoms, 280 k-points, bands at 246 k-points): 9 s on 16 vCPUs (AMD EPYC).", "Together these used 9.9 vCPU-minutes."]}}